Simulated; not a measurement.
{"formula": "Ti3NiPd3As4", "space_group": "Pm", "property": "orbital make-up of the electronic states", "method": {"name": "r²SCAN, with Löwdin's projections of the states", "program": "our DFT code", "known_error": "In our tests on 61 crystals, our DFT code and VASP agreed within 0.05 eV on a centre and 1 point on a share nine times in ten, but another choice of orbitals often changes a share by 10 to 60% of itself, and typically moves a centre by 0.1 eV, or by 0.3 for an early metal's d and 0.7 for a metal's p."}, "notes": ["Our DFT code projects the states on free atoms' orbitals, made orthogonal by Löwdin's method, and our own script averages over energy, so counts and shares are approximate.", "A shell's centre is the mean energy of the middle 80% of its filled states, over all its element's atoms, and its marks are the means around their 10% and 90% points. Its count includes its share of the bonds, so a formally empty shell has one too.", "Energies are from the Fermi level, and states are counted down to −12 eV, or −17 for Ti 3d, As 4s and As 4p. A shell may have gaps between its marks, so its centre is a mean and needn't be a level. Weight in a distant band can pull a mark far out, and the centre too.", "Densities of states are of both spins, and are converged to about 5%, except beside narrow peaks and in dips. Those at the Fermi level are averaged over about 0.1 eV, so beside a steep edge they take in its tail.", "The rest of the states lies in shells that aren't named, such as most elements' outer s, or in no orbital, as between the atoms. Most metals' empty p shells aren't projected on, so their neighbours' counts and shares take in part of that weight."], "structure": {"cell": {"a": 6.367, "b": 3.784, "c": 7.365, "beta": 90.36}, "sites": [["Ti", "1a", 0, 0, 0], ["Ti", "1a", 0.4912, 0, 0.1345], ["Ti", "1b", 0.5707, 0.5, 0.513], ["Ni", "1a", 0.4041, 0, 0.7653], ["Pd", "1a", 0.9002, 0, 0.3866], ["Pd", "1b", 0.1924, 0.5, 0.252], ["Pd", "1b", 0.658, 0.5, 0.883], ["As", "1a", 0.2999, 0, 0.4595], ["As", "1a", 0.8026, 0, 0.7026], ["As", "1b", 0.2596, 0.5, 0.9131], ["As", "1b", 0.7744, 0.5, 0.1986]], "relaxed_in": "r²SCAN", "starting_structure": "a calculated one from the Open Quantum Materials Database"}, "values": {"filled_shells": {"Ti 3d": {"electrons_per_atom": 2.9, "centre_eV": -2.27, "lower_mark_eV": -6.1, "upper_mark_eV": -0.6}, "Ni 3d": {"electrons_per_atom": 8.9, "centre_eV": -2.19, "lower_mark_eV": -4.1, "upper_mark_eV": -1.0}, "Pd 4d": {"electrons_per_atom": 9.1, "centre_eV": -3.97, "lower_mark_eV": -5.8, "upper_mark_eV": -1.8}, "As 4s": {"electrons_per_atom": 1.6, "centre_eV": -12.13, "lower_mark_eV": -13.0, "upper_mark_eV": -7.3}, "As 4p": {"electrons_per_atom": 3.8, "centre_eV": -4.26, "lower_mark_eV": -6.5, "upper_mark_eV": -1.2}}, "states_at_the_fermi_level_per_eV_per_atom": 0.22, "mean_states_per_eV_per_atom_in_ranges_from_the_fermi_level": {"−1.5 to 0 eV": 0.59, "−0.3 to 0 eV": 0.18, "0 to 0.3 eV": 0.53, "0 to 1.5 eV": 0.86}, "shares_at_the_fermi_level_percent": {"Ti 3d": 64, "As 4p": 12, "Pd 4d": 10, "Ni 3d": 9, "As 4s": 1, "the rest": 4}, "states_at_the_fermi_level_per_eV_per_atom_of_its_element": {"Ti 3d": 0.51, "Ni 3d": 0.23, "Pd 4d": 0.077, "As 4s": 0.004, "As 4p": 0.073}}, "ground_state": {"method": "r²SCAN", "program": "our DFT code", "energy_above_hull_meV_per_atom": 15, "magnetic_order": "none"}, "notes_on_the_results": {"notes": ["Within 1.5 eV of the Fermi level the density of states, per eV and atom and averaged over about 0.1 eV, is highest (1.16) at +1.40 eV. Within 1.5 eV of the Fermi level it is lowest (0.18) at −0.10 eV."]}, "run_times": {"this_property": ["Our DFT code, r²SCAN single point with density of states (11 atoms, 270 k-points, 1,683-point k-mesh for the density of states): 2.7 min on 16 vCPUs (Intel Xeon)."]}}